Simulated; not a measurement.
{"formula": "ScZrTi", "space_group": "P-3m1", "property": "magnetic ground state among collinear orders", "method": {"name": "r²SCAN", "program": "dft", "known_error": "On metals with no moment on V to Ni or in an f shell in our tests, it told rightly whether a magnet has a net moment or is an antiferromagnet in 4 of 7, gave moments to 7 of 18 that have no magnetic order, and made weak magnets' moments several times too large. Its competing phases and elements may have used any of our builds. Put on one zero, their energies agreed within 0.13 meV per atom in nine of ten, but about one magnetic run in fifty ended in another state."}, "notes": ["The moments are spins alone, and a site's is that within a sphere whose radius is about 0.4 of its atom's shortest bond.", "r²SCAN can give a metal moments that are too large, or that the real one lacks, and can choose the wrong order."], "caution": "Some of these results are doubtful; see the notes after them.", "structure": {"cell": {"a": 3.165, "c": 15.057}, "sites": [["Sc", "2d", "1/3", "2/3", 0.0907], ["Zr", "2d", "1/3", "2/3", 0.7314], ["Ti", "2d", "1/3", "2/3", 0.4276]], "relaxed_in": "r²SCAN", "starting_structure": "a calculated one from the Alexandria database"}, "values": {"magnetic_order": "ferromagnetic", "kind_of_order_is_decided_in_this_method": false, "net_moment_μB_per_formula_unit": 0.67, "magnetisation_T": 0.12, "site_moments_μB": {"Sc": 0.39, "Zr": 0.05}, "spin_polarisation_at_fermi_level_percent": -12, "list_of_orders": [{"order": "parallel spins", "energy_meV_per_magnetic_atom": 0}, {"order": "spins opposed in none of the Sc–Sc pairs at 3.29 Å, none at 4.56 Å and all at 12.46 Å", "energy_meV_per_magnetic_atom": 1.5}, {"order": "spins opposed in all of the Sc–Sc pairs at 3.29 Å, all at 4.56 Å and none at 12.46 Å", "energy_meV_per_magnetic_atom": 10.1}, {"order": "spins opposed in none of the Sc–Sc pairs at 3.29 Å, 1/3 at 4.56 Å and all at 12.46 Å (0.4 μB on only half of the Sc)", "energy_meV_per_magnetic_atom": 10.6}]}, "ground_state": {"method": "r²SCAN", "program": "dft", "energy_above_hull_meV_per_atom": 83}, "notes_on_the_results": {"notes": ["By their coarse meshes of k-points, the list's energies can be several meV off.", "The polarisation is averaged over about 0.1 eV, and is negative since it favours the minority spin.", "The magnetic order is undecided, since the lowest states are too close to rank with confidence. One of them has opposed spins and no net moment, and the values are for another.", "This is the lowest state found from ten collinear starts. The list's distances and energies, per Sc, are from rougher runs with fewer k-points, on the structure relaxed from parallel spins. With the full k-points, and relaxed only where that promised a gain, the best other state lies 1.6 meV per Sc higher. The list leaves out further states, from +13.9 up."]}}